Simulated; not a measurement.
{"formula": "La6Rh3Au", "space_group": "P2_1/m", "property": "orbital make-up of the electronic states", "method": {"name": "r²SCAN, with Löwdin's projections of the states", "program": "our DFT code", "known_error": "In our tests on 61 crystals, our DFT code and VASP agreed within 0.05 eV on a centre and 1 point on a share nine times in ten, but another choice of orbitals often changes a share by 10 to 60% of itself, and typically moves a centre by 0.1 eV, or by 0.3 for an early metal's d and 0.7 for a metal's p."}, "notes": ["Our DFT code projects the states on free atoms' orbitals, made orthogonal by Löwdin's method, and our own script averages over energy, so counts and shares are approximate.", "A shell's centre is the mean energy of the middle 80% of its filled states, over all its element's atoms, and its marks are the means around their 10% and 90% points. Its count includes its share of the bonds, so a formally empty shell has one too.", "Energies are from the Fermi level, and states are counted down to −12 eV, or −17 for La 5d. A shell may have gaps between its marks, so its centre is a mean and needn't be a level. Weight in a distant band can pull a mark far out, and the centre too.", "Densities of states are of both spins, and are converged to about 5%, except beside narrow peaks and in dips. Those at the Fermi level are averaged over about 0.1 eV, so beside a steep edge they take in its tail.", "The rest of the states lies in shells that aren't named, such as most elements' outer s, or in no orbital, as between the atoms. Most metals' empty p shells aren't projected on, so their neighbours' counts and shares take in part of that weight.", "The d shell of La is wide enough to take in part of the neighbours' states, so its weight in the filled states and at the Fermi level can be too high.", "The f shell of La is empty in the free atom, so its count is mixed in from other states, and its weight in the filled states and at the Fermi level depends much on the projection.", "These states are calculated without spin–orbit coupling, which would split Au 5d."], "structure": {"cell": {"a": 12.057, "b": 4.201, "c": 12.535, "beta": 110.71}, "sites": [["La", "2e", 0.0473, 0.25, 0.3818], ["La", "2e", 0.2423, 0.25, 0.7813], ["La", "2e", 0.4037, 0.25, 0.5659], ["La", "2e", 0.4417, 0.25, 0.1049], ["La", "2e", 0.741, 0.25, 0.7354], ["La", "2e", 0.9055, 0.25, 0.0546], ["Rh", "2e", 0.0002, 0.25, 0.7898], ["Rh", "2e", 0.4203, 0.25, 0.3396], ["Rh", "2e", 0.6676, 0.25, 0.0512], ["Au", "2e", 0.8027, 0.25, 0.4318]], "relaxed_in": "r²SCAN", "starting_structure": "a calculated one from the Alexandria database"}, "values": {"filled_shells": {"La 5d": {"electrons_per_atom": 2.1, "centre_eV": -1.93, "lower_mark_eV": -3.8, "upper_mark_eV": -0.3}, "La 4f": {"electrons_per_atom": 0.2, "centre_eV": -2.17, "lower_mark_eV": -3.4, "upper_mark_eV": -0.3}, "Rh 4d": {"electrons_per_atom": 8.3, "centre_eV": -2.74, "lower_mark_eV": -3.3, "upper_mark_eV": -2.3}, "Au 5d": {"electrons_per_atom": 9.6, "centre_eV": -4.96, "lower_mark_eV": -5.1, "upper_mark_eV": -4.8}}, "states_at_the_fermi_level_per_eV_per_atom": 0.57, "mean_states_per_eV_per_atom_in_ranges_from_the_fermi_level": {"−1.5 to 0 eV": 0.52, "−0.3 to 0 eV": 0.71, "0 to 0.3 eV": 0.8, "0 to 1.5 eV": 1.3}, "shares_at_the_fermi_level_percent": {"La 5d": 67, "La 4f": 6, "Rh 4d": 5, "Au 5d": 1, "the rest": 20}, "states_at_the_fermi_level_per_eV_per_atom_of_its_element": {"La 5d": 0.64, "La 4f": 0.061, "Rh 4d": 0.1, "Au 5d": 0.036}}, "ground_state": {"method": "r²SCAN", "program": "our DFT code", "energy_above_hull_meV_per_atom": 10, "magnetic_order": "none"}, "notes_on_the_results": {"notes": ["Within 1.5 eV of the Fermi level the density of states, per eV and atom and averaged over about 0.1 eV, is highest (1.77) at +1.30 eV. Within 1.5 eV of the Fermi level it is lowest (0.28) at −1.45 eV."]}, "run_times": {"this_property": ["Our DFT code, r²SCAN single point with density of states (20 atoms, 108 k-points, 576-point k-mesh for the density of states): 3.1 min on 16 vCPUs (AMD EPYC)."]}}